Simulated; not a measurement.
{"formula": "SrZr(AsO4)2", "space_group": "C2/m", "property": "dielectric response", "method": {"name": "r²SCAN perturbation theory, at 0 K", "program": "dft"}, "notes": ["The indices and the reflectance, at normal incidence, hold well below the gap and above the vibrations, and the polarisability is by Clausius and Mossotti's relation. A single permittivity is a mean over directions, and the single index and the reflectance follow from the mean electronic permittivity. The principal indices are listed lowest first, and the birefringence is their spread.", "Tensors have x along a and y in the plane of a and b, and a Born tensor is that of the atom at its site's listed position, with a row for each direction of the field. An element's sites are numbered in the structure's order.", "The listed frequencies are harmonic, at Γ and transverse, with each degenerate set given once, and a negative one is imaginary. Stability away from Γ wasn't calculated.", "The remaining notes are on the crystal's structure and ground state.", "The gap in r²SCAN is typically 20 to 30% too narrow, by our tests."], "caution": "Some of these results are doubtful; see the notes after them.", "structure": {"cell": {"a": 8.453, "b": 5.604, "c": 7.6, "beta": 92.16}, "sites": [["Sr", "2a", 0, 0, 0], ["Zr", "2c", 0, 0, 0.5], ["As", "4i", 0.3668, 0, 0.7289], ["O", "4i", 0.2377, 0, 0.5549], ["O", "4i", 0.2931, 0, 0.9268], ["O", "8j", 0.0197, 0.2511, 0.2941]], "relaxed_in": "r²SCAN", "starting_structure": "a calculated one, made by putting other elements into a structure from the Materials Project or the Crystallography Open Database and relaxing it with the learned potential PET-OMat"}, "values": {"static_permittivity": null, "electronic_permittivity": 3.12, "ionic_permittivity": null, "refractive_index": 1.77, "principal_refractive_indices": [1.749, 1.774, 1.775], "birefringence": 0.026, "reflectance_below_the_gap": 0.077, "electronic_polarisability_Å3_per_formula_unit": 17.8, "static_permittivity_tensor": null, "electronic_permittivity_tensor": [[3.14, 0, 0.02], [0, 3.15, 0], [0.02, 0, 3.06]], "born_charges_e": [{"site": "Sr", "mean": 2.59, "tensor": [[2.49, 0, 0.16], [0, 2.29, 0], [-0.37, 0, 2.98]]}, {"site": "Zr", "mean": 5.42, "tensor": [[5.92, 0, -1.1], [0, 5.56, 0], [1.08, 0, 4.78]]}, {"site": "As", "mean": 3.8, "tensor": [[3.8, 0, 0.56], [0, 4.17, 0], [-0.28, 0, 3.43]]}, {"site": "O1", "mean": -2.06, "tensor": [[-3.38, 0, -1.05], [0, -1.18, 0], [-1.01, 0, -1.61]]}, {"site": "O2", "mean": -1.59, "tensor": [[-1.66, 0, 0.21], [0, -1.25, 0], [0.51, 0, -1.87]]}, {"site": "O3", "mean": -2.08, "tensor": [[-1.49, -0.9, 0.37], [-0.77, -2.83, 0.85], [0.21, 0.55, -1.92]]}], "infrared_active_frequencies_cm-1": [-41, 98, 109, 131, 172, 189, 221, 235, 311, 332, 332, 373, 417, 474, 746, 779, 865, 897], "permittivity_that_each_adds": null, "other_optical_frequencies_cm-1": [112, 129, 162, 172, 248, 300, 359, 381, 383, 408, 515, 774, 807, 903, 947], "highest_polar_longitudinal_frequency_cm-1": 951}, "ground_state": {"method": "r²SCAN", "program": "dft", "energy_above_hull_meV_per_atom": 14, "magnetic_order": "none"}, "notes_on_the_results": {"notes": ["The static permittivity is too unsure to count as a result. A vibration at Γ is imaginary, at 41i cm⁻¹, so in r²SCAN the crystal would distort, unless zero-point motion or heat holds it. The ions' response holds only at a minimum. Moving the atoms along the vibration at 41i cm⁻¹ would lower the space group to C2. From the electrons and the real vibrations alone, the static permittivity would be 10.1 along b, and from 8.15 to 10.4 in the plane of a and c, with a mean of 9.55. That leaves out a polar vibration that came out imaginary or at zero, so a real crystal's value may be far higher for a field along that vibration's dipole.", "The lowest optical vibration's kinetic energy is 48% Sr and 47% O, and the highest one's 82% O and 18% As.", "By site, the lowest vibration's kinetic energy is 48% Sr, 31% O2 and 13% O3.", "The structure's symmetry forbids piezoelectricity."], "on_the_method": {"known_error": "In our tests against measurements, in r²SCAN, electronic permittivities under 5, in transition metals' compounds, were typically 10% off (4 crystals)."}}, "run_times": {"this_property": ["r²SCAN DFPT Γ-point phonons, permittivity and Born charges with their ground state (12 atoms, 48 k-points, further k-points of its own for the field's response): 21 s on 16 vCPUs (AMD EPYC)."]}}